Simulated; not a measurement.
{"step": "CH3CH2CH* → CH3CH2C* + H*", "face": "ScSi(010)", "about": "Part of a network of reactions for the thermal atomic layer deposition of ScSi on itself. The slab was cut from the crystal at rev-vdW-DF2's lattice (a = 3.975, b = 9.870, c = 3.658 Å), and is 7.6 Å thick, with its lowest 50% of atoms held and Sc and Si outermost. In rev-vdW-DF2 it had the lowest surface energy of 26 endings of 9 low-index faces that aren't polar, each in its smallest cell, at chemical potentials midway between those of the film's equilibria with its two neighbouring solids. In rev-vdW-DF2's tests of this slab with Cl, CO and an adatom, a finer k-mesh than the energies' moved an energy of adsorption by up to 0.01 eV (0.6%), a wider cell (where the site was the same) by 0.007 eV (0.3%), and more held layers by 0.02 eV (1.1%), where the percentages are of those energies' mean size. Its low work function can bring the program's warning of density in the vacuum, but 7.5 Å more vacuum moved the energies of HN(CH₃)₂, CH₃ and Br by at most 0.001 eV (0.1% of their binding).", "method": "Plane-wave PAW DFT in our DFT code. rev-vdW-DF2 made the structures and vibrations, from starts that learned potentials proposed, and r²SCAN+rVV10, optB88-vdW and RPBE are single points on those structures. optB88-vdW is close kin to rev-vdW-DF2, so their agreement shows little, and RPBE has no dispersion, so it binds large fragments too weakly. A star marks what is adsorbed. Each fragment is alone in its cell on a clean face, where a film that grows is crowded and rough. Energies are electronic, with no zero-point energy unless they say so. The slab is Sc32Si32, with its lowest 32 atoms held, in a cell of 1.16 nm² by 25 Å, with a dipole correction. Its k-mesh is 2×2 shifted for structures and 3×3 for energies, which are extrapolated from a Gaussian smearing of 0.2 eV. Each energy had a search for lower electronic states. rev-vdW-DF2's also tested for a magnet, and the other methods have spin only where it found one. Wavenumbers are with the slab held still, so by the reduced mass the stretch of a bond to one of its atoms is too low, by up to about half where that atom is much the lighter. Reactants and products are each at their lowest found, and apart, from runs that aren't among those timed here. Atoms count as bonded within 1.22 times the sum of their covalent radii plus 0.1 Å, and hollows of different stacking aren't told apart.", "search": "The learned potential PET-MAD began 18 scans and 40 guesses with the bonds half made, and refined the lowest, which it also tried at 24 other places. Another learned potential climbed from 32 copies of the lowest tops. DFT tried 4 of the lowest paths, and a lower one may exist. Moves between sites and conformers are taken to be faster than the step. One calculator jumped between all these structures, which is the likely cause of any warning on its trajectory's energy.", "known_errors": ["Against 15 barriers of small molecules on Ru, Rh, Ir and NiAl, derived from measurements (three are those of functionals that match molecular beams, one of them RPBE), the mean absolute error was 0.41 eV (46% of the mean size) in rev-vdW-DF2, 0.50 (55%) in r²SCAN+rVV10, 0.35 (39%) in optB88-vdW and 0.16 (18%) in RPBE. On average rev-vdW-DF2 put the 7 from the gas 0.56 eV (77%) too low, the 5 splittings on the surface 0.29 eV (31%) too low and the 3 recombinations 0.28 eV (22%) too high. In rev-vdW-DF2, 29 differences between them of over 0.2 eV (0.87 on average) were 58% off, and 86% had the right sign. So rev-vdW-DF2 missed our pass mark (0.2 eV and 25%, with differences under 50% off and 85% right in sign). RPBE met it. Trends between faces are barely tested. No measured case had a halogen, a precursor or a large ligand, or was on Mo or a silicide.", "A random 162 steps were searched again on PET-MAD alone, about three times as hard and from another seed. In rev-vdW-DF2 its top was over 0.1 eV lower (about 14% of a typical barrier) in 24, and that much higher in 11. Only 10 of the lower ones were converged saddles that lead to the products, and those were at most 0.5 eV lower.", "As a test of the program alone, VASP made r²SCAN+rVV10 single points on the same structures for 1099 steps of smaller fragments without spin. Its barriers differed from our DFT code's by a mean 0.004 eV (0.6% of their mean size), and by at most 0.03."], "outcome": "The top is a saddle that was converged on DFT's forces, with a negative curvature along its mode. DFT relaxations from its two sides gave the structures before and after it. Those could stop at 0.05 eV/Å, so either may be a shelf and no true minimum.", "top_above_the_reactants_eV": {"rev-vdW-DF2": 0.88, "r²SCAN+rVV10": 0.97, "optB88-vdW": 0.88, "RPBE": 0.92, "range": "0.09 eV, 10% of their mean size (0.09 eV without RPBE)"}, "reaction_energy_eV": {"rev-vdW-DF2": -0.19, "r²SCAN+rVV10": -0.18, "optB88-vdW": -0.24, "RPBE": -0.2, "range": "0.06 eV, 30% of their mean size (0.06 eV without RPBE)", "signs": "agree"}, "rates": {"about": "By transition-state theory, at kT/h over the highest in free energy of the top and the two sides, with no tunnelling, diffusion or count of equivalent paths. Where two fragments meet, a constant is per site, and is to be multiplied by both coverages. The adsorbate's atoms vibrate harmonically on a rigid slab, with imaginary modes and those under 50 cm⁻¹ raised to that, which understates the entropy of what is loosely bound.", "°C": [200, 300, 400], "forward": {"rev-vdW-DF2_zero_point_change_to_the_top_eV": -0.14, "rev-vdW-DF2_prefactor_over_the_top_at_300_°C_per_s": "1.6e+13", "log10_rate_constant_per_s": {"rev-vdW-DF2": [5.3, 6.8, 7.8], "r²SCAN+rVV10": [4.3, 5.9, 7.0], "optB88-vdW": [5.3, 6.7, 7.7], "RPBE": [4.8, 6.4, 7.4], "range": [1.0, 0.9, 0.8], "range_without_RPBE": [1.0, 0.9, 0.8]}}, "backward": {"rev-vdW-DF2_zero_point_change_to_the_top_eV": -0.04, "rev-vdW-DF2_prefactor_over_the_top_at_300_°C_per_s": "2.9e+13", "log10_rate_constant_per_s": {"rev-vdW-DF2": [2.4, 4.4, 5.8], "r²SCAN+rVV10": [1.6, 3.7, 5.2], "optB88-vdW": [1.9, 4.0, 5.5], "RPBE": [1.9, 4.0, 5.5], "range": [0.8, 0.7, 0.6], "range_without_RPBE": [0.8, 0.7, 0.6]}}}, "in_rev-vdW-DF2": {"apart": {"CH3CH2CH*": "C to 2 Sc and 1 Si; H to 1 Sc (×2); C to 1 Sc", "CH3CH2C*": "C to 2 Sc and 2 Si; C to 1 Sc; H to 1 Sc", "H*": "H to 2 Sc"}, "along_the_path": {"before": {"eV_against_the_top_on_the_structures_mesh": -0.79, "parting_C1–H2_Å": 1.12, "bonded": "C to 2 Sc and 1 Si; H to 1 Sc (×2)"}, "top": {"eV_against_the_top_on_the_structures_mesh": 0.0, "parting_C1–H2_Å": 1.61, "bonded": "C to 3 Sc and 1 Si; H to 2 Sc; C to 1 Sc; H to 1 Sc"}, "after": {"eV_against_the_top_on_the_structures_mesh": -0.97, "parting_C1–H2_Å": 2.95, "bonded": "C to 2 Sc and 1 Si; H to 2 Sc; C to 1 Sc; H to 1 Sc"}}, "at_the_top": {"bonds_to_the_slab_Å": {"C1–Si(s)": [1.84], "C1–Sc(s)": [2.45, 2.58, 2.77], "H2–Sc(s)": [2.06, 2.19], "C3–Sc(s)": [2.75], "H4–Sc(s)": [2.17]}, "own_bonds_Å": {"C1–C3": 1.51, "C3–H4": 1.14, "C3–H5": 1.11, "C3–C6": 1.53, "C6–H7": 1.1, "C6–H8": 1.1, "C6–H9": 1.11}, "bader_charge_e": -1.89, "bader_charges_e": {"C1": -1.39, "H2": -0.39, "C3": 0.06, "H4": -0.12, "H5": -0.01, "C6": 0.02, "H7": -0.0, "H8": -0.0, "H9": -0.04}, "work_function_eV": {"clean": 2.93, "with_it": 2.95}, "d_band_centre_of_the_bonded_atoms_when_clean_eV": 1.38, "largest_move_of_a_slab_atom_Å": 0.44, "wavenumbers_cm-1": "1026i 56 71 151 200 236 312 386 514 733 825 911 1034 1047 1089 1169 1233 1283 1343 1424 1441 1460 2500 2834 2895 2968 3006", "structure_Å": "C1 0.00 0.00 0.97; H2 -1.14 1.10 1.26; C3 0.77 0.16 2.26; H4 1.88 0.42 2.15; H5 0.41 1.04 2.84; C6 0.71 -1.07 3.17; H7 -0.34 -1.28 3.45; H8 1.29 -0.93 4.09; H9 1.12 -1.96 2.66; Si(s) -0.08 0.24 -0.85; Sc(s) 2.40 0.24 0.05; Sc(s) -2.61 0.26 0.11; Sc(s) 0.05 -2.27 0.07; Sc(s) -0.38 2.76 0.06"}}, "run_times": ["a search for a fragment's poses with the learned potential PET-MAD (73 atoms): 377 s on 16 vCPUs (AMD EPYC).", "a search for a step's saddles with the learned potential PET-MAD (73 atoms): 674 s on 16 vCPUs (Intel Xeon).", "rev-vdW-DF2 search for a saddle and its ends in our DFT code, with the learned potential PET-MAD choosing the steps, 2 runs (73 atoms): 302 to 738 s each on 16 vCPUs (AMD EPYC).", "rev-vdW-DF2 relaxation of a slab in our DFT code (64 atoms): 66 s on 16 vCPUs (Intel Xeon).", "rev-vdW-DF2 single point on a slab in our DFT code, with a search for lower electronic states, 3 runs (64 to 73 atoms): 26 to 242 s each on 16 vCPUs (AMD EPYC, Intel Xeon).", "r²SCAN+rVV10 single point on a slab in our DFT code, with a search for lower electronic states, 2 runs (64 to 73 atoms): 99 to 154 s each on 16 vCPUs (AMD EPYC).", "optB88-vdW single point on a slab in our DFT code, with a search for lower electronic states, 2 runs (64 to 73 atoms): 34 to 54 s each on 16 vCPUs (AMD EPYC).", "RPBE single point on a slab in our DFT code, with a search for lower electronic states, 2 runs (64 to 73 atoms): 48 to 55 s each on 16 vCPUs (Intel Xeon).", "searches for saddles and their ends with a learned potential, and not DFT (73 atoms): 17 s on one shared H100.", "rev-vdW-DF2 force constants of an adsorbate by finite differences in our DFT code, 2 runs (73 atoms): 356 to 543 s each on 16 vCPUs (AMD EPYC)."]}